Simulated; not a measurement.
{"formula": "GdDyCu2O4", "space_group": "P-3m1", "property": "band gap", "method": {"name": "HSE06, without phonons or spin–orbit coupling", "program": "our DFT code", "known_error": "In our tests on 80 compounds of Cu or Ag, HSE06 missed the measured gap by 0.35 eV on average, and was usually too narrow."}, "notes": ["Whether the gap is direct is judged in the zone of the magnetic cell, which is 4 times as large as the crystal's primitive cell and folds its bands.", "Real 4f levels can lie within the gap, and absorb light below it.", "HSE06 with spin–orbit coupling isn't set up here for magnets.", "The remaining notes are on the crystal's structure and ground state.", "Dy is calculated as trivalent, with its 4f electrons held in the core, so their moment and levels are left out. Its PAW file is pslibrary's, regenerated with an added f projector that was set by agreement with VASP.", "r²SCAN binds monovalent Cu in oxides too weakly against divalent Cu and the metal, by about 0.1 eV for each Cu atom in our test against measurement. So it makes Cu₂O unstable against CuO and Cu, though the real one is stable.", "r²SCAN can choose the wrong magnetic order, or give one to a crystal that really has none."], "values": {"band_gap_eV": 3.92, "gap_type": "indirect", "least_direct_gap_eV": 4.03, "band_gap_with_spin_orbit_eV": null}, "structure": {"cell": {"a": 3.57, "c": 11.332}, "sites": [["Gd", "1a", 0, 0, 0], ["Dy", "1b", 0, 0, 0.5], ["Cu", "2d", "1/3", "2/3", 0.252], ["O", "2d", "1/3", "2/3", 0.0927], ["O", "2d", "1/3", "2/3", 0.4113]], "relaxed_in": "r²SCAN", "starting_structure": "a calculated one from the Open Quantum Materials Database"}, "ground_state": {"method": "r²SCAN", "program": "our DFT code", "energy_above_hull_meV_per_atom": 25, "band_gap_eV": 2.96, "magnetic_order_without_the_4f_moments_of_Dy": "antiferromagnetic"}, "run_times": {"this_property": ["Our DFT code, HSE06 single point with band energies (32 atoms, 18 k-points, bands at 8 k-points, spin-polarised): 14 min on 32 vCPUs (Intel Xeon)."]}}